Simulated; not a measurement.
{"formula": "Zn4Be3Si3O12S", "space_group": "P-43n", "property": "relaxed structure and formation energy", "method": {"name": "r²SCAN", "program": "dft", "known_error": "On oxides and halides in our tests, it missed measured formation enthalpies by 0.07 eV per atom and volumes by 1% on average. Its competing phases and elements may have used one too. Put on one zero, their energies agreed within 0.13 meV per atom in nine of ten, but about one magnetic run in fifty ended in another state."}, "notes": ["A learned potential took the relaxation's first steps, and DFT finished it. No distortion of lower symmetry was looked for, except any that an order of spins or orbitals brings, so the crystal may be unstable against one.", "The hull is built from a list of measured and predicted phases of these elements, in the same method. Most of those were relaxed by a learned potential and then loosely by DFT, which in a few left the potential's cell as it was.", "Our list of phases has no other structure of this formula, so none was compared.", "The gap in r²SCAN is typically 20 to 30% too narrow, by our tests."], "structure": {"cell": {"a": 8.102}, "sites": [["Zn", "8e", 0.1657, 0.1657, 0.1657], ["Be", "6c", 0.25, 0.5, 0], ["Si", "6d", 0.25, 0, 0.5], ["O", "24i", 0.0941, 0.3622, 0.6378], ["S", "2a", 0, 0, 0]], "relaxed_in": "r²SCAN", "before_relaxation": {"source": "a calculated one from the Materials Project", "space_group": "P-43n", "cell": {"a": 8.198}, "sites": [["Zn", "8e", 0.1658, 0.1658, 0.1658], ["Be", "6c", 0.25, 0.5, 0], ["Si", "6d", 0.25, 0, 0.5], ["O", "24i", 0.093, 0.3619, 0.6378], ["S", "2a", 0, 0, 0]]}}, "values": {"formation_energy_eV_per_atom": -2.521, "energy_above_hull_meV_per_atom": 0, "cohesive_energy_eV_per_atom": 5.49, "band_gap_eV": 4.72, "gap_is_direct": true, "least_direct_gap_eV": 4.72, "density_g_per_cm3": 3.73, "volume_Å3_per_atom": 11.56, "magnetic_order": "none", "dimensions_of_bonding": 3, "is_polar": false, "nearest_neighbours_Å": {"Be–O": 1.63, "Si–O": 1.63, "Zn–O": 1.97, "Zn–S": 2.33}, "neighbours": {"Zn": "3 O at 1.97 Å and 1 S at 2.33 Å [ZnO₃S tetrahedron, angles 102 to 116°]", "Be": "4 O at 1.63 Å [BeO₄ tetrahedron]", "Si": "4 O at 1.63 Å [SiO₄ tetrahedron]", "O": "1 Si at 1.63 Å, 1 Be at 1.63 Å and 1 Zn at 1.97 Å", "S": "4 Zn at 2.33 Å"}, "shortest_distances_of_other_pairs_Å": {"Be–Si": 2.86, "Zn–Be": 3.1, "Zn–Si": 3.1, "Zn–Zn": 3.8}, "lowest_mixture_of_other_formulas": [{"formula": "Be2SiO4", "space_group": "R-3", "share_of_atoms": 0.457, "formation_energy_eV_per_atom": -3.012, "structure_is_from": "the Materials Project"}, {"formula": "Zn2SiO4", "space_group": "R-3", "share_of_atoms": 0.457, "formation_energy_eV_per_atom": -2.263, "structure_is_from": "the Materials Project"}, {"formula": "ZnS", "space_group": "F-43m", "share_of_atoms": 0.087, "formation_energy_eV_per_atom": -0.982, "structure_is_from": "the Materials Project"}], "energy_above_that_mixture_meV_per_atom": -27}, "measured": ["Measured: density 3.64 g/cm³ (genthelvite, calculated from X-ray cell).", "Measured: density 3.59 g/cm³ (genthelvite, single crystal, natural crystal)."], "notes_on_the_results": {"notes": ["Through its 3 O and 1 S, Zn shares corners with 3 Zn (Zn–S–Zn 109°), 3 Be and 3 Si. Through its 4 O, Be shares corners with 4 Zn and 4 Si. Through its 4 O, Si shares corners with 4 Zn and 4 Be.", "The formation energy is relative to hcp Zn, hcp Be, diamond Si, O₂ molecules and orthorhombic S₈.", "The relaxed crystal is itself among the listed phases, one from the Materials Project, and the Materials Project or the COD lists a sample in its space group.", "No moments survive from a start with parallel spins.", "The band gap is direct, at Γ. The valence bands are as high at M, to within 0.01 eV."]}, "run_times": {"relaxation_and_ground_state": ["The learned potential PET-MAD, first guess at the structure, which DFT may not use (46 atoms): 13 s on 4 vCPUs (AMD EPYC).", "r²SCAN single point (46 atoms, 3×3×3 k-mesh, spin-polarised): 35 s on 4 vCPUs (AMD EPYC).", "r²SCAN single point (46 atoms, 5×5×5 k-mesh): 18 s on 16 vCPUs (AMD EPYC).", "r²SCAN relaxation (46 atoms, 3×3×3 k-mesh, 4 steps): 17 s on 16 vCPUs (AMD EPYC).", "r²SCAN single point with band energies, 2 runs (46 atoms, 3×3×3 k-mesh): 17 s (bands at 18 k-points) and 27 s (bands at 26 k-points) on 16 vCPUs (AMD EPYC).", "Together these used 24 vCPU-minutes."]}}